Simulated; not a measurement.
{"material": "amorphous ZrO₂ on Si", "family": "amorphous oxides melted in DFT on cubic channels", "design": {"channel": "Si", "host": "Zr", "guest": null, "share": 0.5, "nitrogen": 0}, "what": "one periodic stack of amorphous ZrO₂ and Si(001), with two interfaces", "formula": "Zr37O90Si88", "method": "A stack is periodic, with two abrupt interfaces on Si(001), and has no native oxide, interlayer, hydrogen or fixed charge. The insulator has just enough extra anions to take the electrons of the faces' cut bonds. The insulator was first melted and quenched between the faces by the learned potential PET-MAD. It was melted again by Langevin dynamics in r²SCAN (420 eV, Γ point, steps of 3 fs, every mass set to 25 u), for 3.6 ps at 4500 K, and cooled over 8.1 ps. The channel was held as the potential had left it, and its outer three planes were freed below 1100 K. Then r²SCAN relaxed it for up to about eight steps at one k-point, with the channel's inner planes held, and lined up the two sides by the potentials at their atoms. The insulator's edges are medians over 6 cells of the glass alone, which PET-MAD quenched and r²SCAN relaxed. They are from PBE0 with 1/ε∞ of exact exchange, in one snapshot of PET-MAD's zero-point and 300 K vibrations. The channel's edges are HSE06's at r²SCAN's lattice, with the valence edge raised as spin–orbit coupling raises r²SCAN's. The code is our DFT code, but for the channel's lattice and spin–orbit shift and the glass's ε∞, which are VASP's.", "check_against_measurements": {"summary": "This method failed its check, on eight pairs whose measured values were already known, all by internal photoemission in one group. The insulator's conduction edge over the channel's valence edge was 0.46 eV off about its mean miss (root mean square), where 0.35 was asked. The same stacks gave about 0.6 without the DFT melt, and one value for every pair would give 0.22. The edge lay 0.4 eV too low on silicon, on average, with ZrO₂'s 0.9 eV too low, and 0.4 eV too high on Ge and GaAs. Barriers for holes weren't scored. The channel's gap, which the barrier for electrons subtracts, is unchecked, as are the density, the permittivity and the bonds.", "properties": {}}, "caveats": ["The channel's faces keep much of the shape that the potential gave them. In trials, about three quarters of silicon's bonds to the insulator outlasted the DFT melt, and a third of Ge's and GaAs's. A silica-rich glass may melt only in part, as half or more of a silica layer's bonds outlasted it too.", "A stack has a gap if r²SCAN gives it over 0.3 eV at its one k-point. The others are averaged in, and the mean is unsound if they are the majority.", "By our own rule, a cell is partly crystallised if its cations' strongest Bragg peak is over half a perfect crystal's. Glassy ones have 0.15 to 0.4 of it, and some lie between.", "The hybrid's gaps of these glasses can miss those of real films by about 2 eV either way. Silica's is 9.9 eV against a measured 8.9 (Afanas'ev and Stesmans, 2000)."], "against_photoemission": "In this design's mean, the insulator's conduction edge over the channel's valence edge is 0.56 eV below the median of 3 series of measurements (whose values span 1.0 eV), and the barrier for holes is 0.21 eV above the median of 3 series of measurements (whose values span 0.6 eV). Without the DFT melt, the insulator's conduction edge over the channel's valence edge is 0.84 eV below the median of 3 series of measurements (whose values span 1.0 eV), and the barrier for holes is 0.49 eV above the median of 3 series of measurements (whose values span 0.6 eV).", "this_stack": {"electron_barrier_ev": 1.14, "hole_barrier_ev": 3.19, "r2scan_gap_at_one_k_point_ev": 1.065}, "mean_of_all_stacks": {"electron_barrier_ev": 1.119, "hole_barrier_ev": 3.212, "percent_with_a_gap": 100.0}, "partly_crystallised": false, "strongest_bragg_peak_of_the_cations": 0.246, "mean_atom_of_the_channel_faces": {"bonds_to_insulator_anions": 2.0, "bonds_to_insulator_cations": 0.0, "bonds_along_the_face": 0.0, "share_with_under_four_bonds": 0.0}, "largest_force_left_ev_angstrom": 0.184, "without_the_dft_melt": {"electron_barrier_ev": null, "hole_barrier_ev": null, "why_null": "On silicon, melts by this potential put the conduction edges of Al₂O₃, AlN and ZrO₂ 0.9 to 1.7 eV below those from internal photoemission, so such melts' barriers are left null where the cations are mostly Al or mostly Zr."}, "share_of_face_bonds_that_outlasted_the_dft_melt": 0.75, "share_of_insulator_bonds_that_outlasted_it": 0.12, "oxygen_oxygen_bonds": 0, "structure_from_learned_potential": {"lattice_angstrom": [[10.88, 0.0, 0.0], [0.0, 10.88, 0.0], [0.0, 0.0, 30.416]], "sites_fractional": [["Si", 0.0314, 0.008, 0.4505], ["Si", 0.2256, 0.2263, 0.4472], ["Si", 0.0168, 0.5161, 0.4452], ["Si", 0.2252, 0.7246, 0.4498], ["Si", 0.5162, 0.0243, 0.4488], ["Si", 0.7231, 0.2351, 0.452], ["Si", 0.5295, 0.5238, 0.4467], ["Si", 0.7285, 0.7387, 0.4529], ["Si", 0.1228, 0.3712, 0.4025], ["Si", 0.3745, 0.1266, 0.403], ["Si", 0.1294, 0.8711, 0.4025], ["Si", 0.377, 0.6261, 0.4053], ["Si", 0.63, 0.3769, 0.4026], ["Si", 0.8748, 0.1212, 0.41], ["Si", 0.6238, 0.8778, 0.4056], ["Si", 0.8722, 0.6316, 0.4047], ["Si", 0.9941, 0.2457, 0.3597], ["Si", 0.2526, 0.9988, 0.358], ["Si", 0.9983, 0.7512, 0.3582], ["Si", 0.2519, 0.4991, 0.3591], ["Si", 0.5001, 0.2528, 0.3584], ["Si", 0.7523, 0.0005, 0.3605], ["Si", 0.4988, 0.7529, 0.3595], ["Si", 0.754, 0.502, 0.3582], ["Si", 0.125, 0.125, 0.313], ["Si", 0.375, 0.375, 0.313], ["Si", 0.125, 0.625, 0.313], ["Si", 0.375, 0.875, 0.313], ["Si", 0.625, 0.125, 0.313], ["Si", 0.875, 0.375, 0.313], ["Si", 0.625, 0.625, 0.313], ["Si", 0.875, 0.875, 0.313], ["Si", 0.0, 0.0, 0.2683], ["Si", 0.25, 0.25, 0.2683], ["Si", 0.0, 0.5, 0.2683], ["Si", 0.25, 0.75, 0.2683], ["Si", 0.5, 0.0, 0.2683], ["Si", 0.75, 0.25, 0.2683], ["Si", 0.5, 0.5, 0.2683], ["Si", 0.75, 0.75, 0.2683], ["Si", 0.125, 0.375, 0.2236], ["Si", 0.375, 0.125, 0.2236], ["Si", 0.125, 0.875, 0.2236], ["Si", 0.375, 0.625, 0.2236], ["Si", 0.625, 0.375, 0.2236], ["Si", 0.875, 0.125, 0.2236], ["Si", 0.625, 0.875, 0.2236], ["Si", 0.875, 0.625, 0.2236], ["Si", 0.0, 0.25, 0.1788], ["Si", 0.25, 0.0, 0.1788], ["Si", 0.0, 0.75, 0.1788], ["Si", 0.25, 0.5, 0.1788], ["Si", 0.5, 0.25, 0.1788], ["Si", 0.75, 0.0, 0.1788], ["Si", 0.5, 0.75, 0.1788], ["Si", 0.75, 0.5, 0.1788], ["Si", 0.125, 0.125, 0.1341], ["Si", 0.375, 0.375, 0.1341], ["Si", 0.125, 0.625, 0.1341], ["Si", 0.375, 0.875, 0.1341], ["Si", 0.625, 0.125, 0.1341], ["Si", 0.875, 0.375, 0.1341], ["Si", 0.625, 0.625, 0.1341], ["Si", 0.875, 0.875, 0.1341], ["Si", 0.0006, 0.9996, 0.0886], ["Si", 0.249, 0.2508, 0.0889], ["Si", 0.9994, 0.4994, 0.0888], ["Si", 0.2508, 0.7488, 0.0892], ["Si", 0.4997, 0.9978, 0.0913], ["Si", 0.7493, 0.2551, 0.0904], ["Si", 0.4997, 0.5013, 0.0877], ["Si", 0.7512, 0.7482, 0.088], ["Si", 0.1244, 0.374, 0.0431], ["Si", 0.3736, 0.1197, 0.0473], ["Si", 0.1289, 0.8754, 0.0442], ["Si", 0.3711, 0.6224, 0.0422], ["Si", 0.6312, 0.3814, 0.0435], ["Si", 0.875, 0.1313, 0.0467], ["Si", 0.6218, 0.8752, 0.0455], ["Si", 0.8734, 0.6202, 0.0424], ["Si", 0.9811, 0.2674, 0.9992], ["Si", 0.2729, 0.9814, 0.9986], ["Si", 0.0226, 0.7288, 0.0022], ["Si", 0.2232, 0.518, 0.9966], ["Si", 0.5173, 0.2313, 0.0074], ["Si", 0.7233, 0.0313, 0.006], ["Si", 0.4767, 0.7714, 0.0006], ["Si", 0.7735, 0.4773, 0.9923], ["O", 0.6488, 0.5632, 0.856], ["O", 0.9215, 0.4733, 0.5997], ["O", 0.7042, 0.3552, 0.805], ["O", 0.4584, 0.9727, 0.4947], ["Zr", 0.1561, 0.252, 0.6304], ["O", 0.2552, 0.2412, 0.8796], ["O", 0.9807, 0.7056, 0.5466], ["O", 0.018, 0.1599, 0.8413], ["Zr", 0.1697, 0.8669, 0.7389], ["O", 0.3145, 0.9097, 0.6989], ["O", 0.2085, 0.0156, 0.8542], ["O", 0.5054, 0.763, 0.5613], ["O", 0.7925, 0.981, 0.9632], ["O", 0.8332, 0.9641, 0.6126], ["Zr", 0.8577, 0.876, 0.9175], ["Zr", 0.6203, 0.3038, 0.6677], ["O", 0.449, 0.3866, 0.6612], ["Zr", 0.6645, 0.9432, 0.6409], ["Zr", 0.9668, 0.8919, 0.6502], ["Zr", 0.0274, 0.6448, 0.8061], ["Zr", 0.4088, 0.065, 0.6897], ["O", 0.5537, 0.715, 0.7139], ["Zr", 0.1245, 0.1244, 0.9065], ["O", 0.6806, 0.7596, 0.6272], ["Zr", 0.8829, 0.903, 0.5411], ["O", 0.7706, 0.659, 0.7454], ["O", 0.9079, 0.8127, 0.8232], ["O", 0.1758, 0.2771, 0.7681], ["O", 0.0064, 0.7588, 0.745], ["O", 0.2228, 0.6576, 0.6015], ["O", 0.4326, 0.03, 0.8357], ["O", 0.0357, 0.2508, 0.6858], ["O", 0.7867, 0.2962, 0.6962], ["Zr", 0.4598, 0.9309, 0.5575], ["O", 0.145, 0.8178, 0.8101], ["Zr", 0.4004, 0.3472, 0.5341], ["O", 0.2543, 0.4715, 0.9455], ["O", 0.1769, 0.7406, 0.684], ["O", 0.8674, 0.3529, 0.8833], ["Zr", 0.6064, 0.7083, 0.897], ["O", 0.4418, 0.2938, 0.9677], ["O", 0.7292, 0.2786, 0.6117], ["Zr", 0.7686, 0.6634, 0.6781], ["O", 0.8812, 0.3733, 0.9873], ["O", 0.2242, 0.0391, 0.9526], ["Zr", 0.8867, 0.5487, 0.5437], ["O", 0.4656, 0.5618, 0.778], ["O", 0.5882, 0.1181, 0.6736], ["O", 0.3915, 0.5083, 0.8764], ["O", 0.3812, 0.3368, 0.8024], ["O", 0.919, 0.0152, 0.7716], ["O", 0.792, 0.7083, 0.9002], ["Zr", 0.7995, 0.4308, 0.7512], ["Zr", 0.3015, 0.1605, 0.8053], ["O", 0.2902, 0.8908, 0.5859], ["Zr", 0.4908, 0.5396, 0.7048], ["O", 0.6179, 0.1286, 0.4649], ["O", 0.7934, 0.8738, 0.6931], ["O", 0.1383, 0.4422, 0.6505], ["Zr", 0.1548, 0.7737, 0.5554], ["Zr", 0.85, 0.243, 0.8335], ["O", 0.7385, 0.5172, 0.943], ["O", 0.7792, 0.7949, 0.4994], ["O", 0.6522, 0.5291, 0.6531], ["O", 0.9985, 0.2227, 0.6035], ["Zr", 0.8971, 0.3371, 0.6418], ["O", 0.0149, 0.9329, 0.4972], ["O", 0.746, 0.292, 0.5013], ["O", 0.1632, 0.0392, 0.7729], ["Zr", 0.2541, 0.4506, 0.7711], ["O", 0.3526, 0.8183, 0.7764], ["Zr", 0.0689, 0.5837, 0.6888], ["O", 0.9555, 0.4668, 0.4906], ["Zr", 0.6089, 0.9791, 0.8409], ["Zr", 0.5417, 0.4258, 0.8272], ["O", 0.9444, 0.7072, 0.6555], ["Zr", 0.0287, 0.9694, 0.8263], ["Zr", 0.5167, 0.7425, 0.7767], ["O", 0.0248, 0.6009, 0.8766], ["O", 0.3766, 0.8769, 0.9866], ["O", 0.7095, 0.5617, 0.5526], ["O", 0.4756, 0.9179, 0.6419], ["O", 0.3012, 0.5185, 0.7119], ["O", 0.9149, 0.2886, 0.7704], ["O", 0.6553, 0.88, 0.7857], ["O", 0.2024, 0.563, 0.822], ["O", 0.8808, 0.5301, 0.8101], ["O", 0.4431, 0.4975, 0.5758], ["Zr", 0.035, 0.163, 0.7425], ["O", 0.5315, 0.7118, 0.9557], ["O", 0.9952, 0.9771, 0.8931], ["Zr", 0.8386, 0.5307, 0.8795], ["O", 0.8127, 0.0606, 0.5295], ["O", 0.2693, 0.3408, 0.587], ["O", 0.0464, 0.8955, 0.5903], ["O", 0.2786, 0.2776, 0.4931], ["O", 0.6279, 0.6291, 0.4632], ["O", 0.6154, 0.0136, 0.5803], ["Zr", 0.385, 0.344, 0.9092], ["Zr", 0.6948, 0.1842, 0.5521], ["O", 0.5125, 0.2176, 0.5514], ["O", 0.498, 0.7874, 0.8467], ["O", 0.3982, 0.1224, 0.7509], ["O", 0.6184, 0.1301, 0.9897], ["O", 0.1278, 0.1192, 0.4613], ["O", 0.2816, 0.1399, 0.6548], ["O", 0.7401, 0.1001, 0.8433], ["O", 0.0362, 0.2146, 0.9534], ["O", 0.2702, 0.755, 0.8921], ["O", 0.9652, 0.7899, 0.9589], ["Zr", 0.5827, 0.6191, 0.5916], ["O", 0.1246, 0.6279, 0.9831], ["Zr", 0.3138, 0.494, 0.6241], ["Zr", 0.3145, 0.8656, 0.8421], ["Zr", 0.2161, 0.588, 0.8898], ["O", 0.6155, 0.4164, 0.7279], ["O", 0.6639, 0.8938, 0.8945], ["O", 0.4759, 0.4521, 0.4886], ["O", 0.0585, 0.984, 0.6976], ["Zr", 0.8327, 0.8426, 0.7609], ["O", 0.1238, 0.6158, 0.4594], ["Zr", 0.326, 0.7955, 0.6433], ["O", 0.2522, 0.7746, 0.4996], ["O", 0.892, 0.5035, 0.692], ["O", 0.0806, 0.5293, 0.7521], ["O", 0.5324, 0.3045, 0.8749], ["O", 0.4287, 0.6398, 0.6461]]}, "structure_after_r2scan_melt": {"lattice_angstrom": [[10.88, 0.0, 0.0], [0.0, 10.88, 0.0], [0.0, 0.0, 30.416]], "sites_fractional": [["Si", 0.0202, 0.0173, 0.4445], ["Si", 0.2211, 0.2304, 0.4442], ["Si", 0.0243, 0.5225, 0.453], ["Si", 0.2319, 0.7279, 0.4503], ["Si", 0.5202, 0.0327, 0.4525], ["Si", 0.7354, 0.2287, 0.4469], ["Si", 0.5308, 0.52, 0.4456], ["Si", 0.7294, 0.7311, 0.4509], ["Si", 0.1196, 0.3806, 0.4034], ["Si", 0.3764, 0.1278, 0.4056], ["Si", 0.1295, 0.8699, 0.403], ["Si", 0.3782, 0.6235, 0.4054], ["Si", 0.6337, 0.3769, 0.4026], ["Si", 0.8722, 0.1186, 0.4019], ["Si", 0.6252, 0.8816, 0.4085], ["Si", 0.8776, 0.6276, 0.4071], ["Si", 0.9968, 0.2509, 0.3594], ["Si", 0.2536, 0.0003, 0.359], ["Si", 0.998, 0.7511, 0.3594], ["Si", 0.2483, 0.501, 0.3585], ["Si", 0.5015, 0.2531, 0.3584], ["Si", 0.7466, 0.9947, 0.3578], ["Si", 0.4997, 0.7577, 0.3596], ["Si", 0.7541, 0.5026, 0.3584], ["Si", 0.125, 0.125, 0.313], ["Si", 0.375, 0.375, 0.313], ["Si", 0.125, 0.625, 0.313], ["Si", 0.375, 0.875, 0.313], ["Si", 0.625, 0.125, 0.313], ["Si", 0.875, 0.375, 0.313], ["Si", 0.625, 0.625, 0.313], ["Si", 0.875, 0.875, 0.313], ["Si", 0.0, 0.0, 0.2683], ["Si", 0.25, 0.25, 0.2683], ["Si", 0.0, 0.5, 0.2683], ["Si", 0.25, 0.75, 0.2683], ["Si", 0.5, 0.0, 0.2683], ["Si", 0.75, 0.25, 0.2683], ["Si", 0.5, 0.5, 0.2683], ["Si", 0.75, 0.75, 0.2683], ["Si", 0.125, 0.375, 0.2236], ["Si", 0.375, 0.125, 0.2236], ["Si", 0.125, 0.875, 0.2236], ["Si", 0.375, 0.625, 0.2236], ["Si", 0.625, 0.375, 0.2236], ["Si", 0.875, 0.125, 0.2236], ["Si", 0.625, 0.875, 0.2236], ["Si", 0.875, 0.625, 0.2236], ["Si", 0.0, 0.25, 0.1788], ["Si", 0.25, 0.0, 0.1788], ["Si", 0.0, 0.75, 0.1788], ["Si", 0.25, 0.5, 0.1788], ["Si", 0.5, 0.25, 0.1788], ["Si", 0.75, 0.0, 0.1788], ["Si", 0.5, 0.75, 0.1788], ["Si", 0.75, 0.5, 0.1788], ["Si", 0.125, 0.125, 0.1341], ["Si", 0.375, 0.375, 0.1341], ["Si", 0.125, 0.625, 0.1341], ["Si", 0.375, 0.875, 0.1341], ["Si", 0.625, 0.125, 0.1341], ["Si", 0.875, 0.375, 0.1341], ["Si", 0.625, 0.625, 0.1341], ["Si", 0.875, 0.875, 0.1341], ["Si", 0.0027, 0.9975, 0.0868], ["Si", 0.2527, 0.2477, 0.0883], ["Si", 0.0038, 0.4955, 0.0888], ["Si", 0.2536, 0.747, 0.0876], ["Si", 0.5051, 0.9957, 0.0892], ["Si", 0.7529, 0.2471, 0.0906], ["Si", 0.4993, 0.5014, 0.0865], ["Si", 0.7516, 0.7486, 0.0882], ["Si", 0.1299, 0.3739, 0.0395], ["Si", 0.3775, 0.1164, 0.0454], ["Si", 0.1319, 0.8741, 0.0417], ["Si", 0.3698, 0.6175, 0.0372], ["Si", 0.6319, 0.3693, 0.0448], ["Si", 0.8694, 0.1208, 0.0422], ["Si", 0.6211, 0.8687, 0.0408], ["Si", 0.879, 0.6267, 0.0443], ["Si", 0.979, 0.262, 0.9998], ["Si", 0.2718, 0.985, 0.9953], ["Si", 0.0236, 0.7305, 0.999], ["Si", 0.2243, 0.5196, 0.9887], ["Si", 0.5215, 0.227, 0.0057], ["Si", 0.7207, 0.0208, 0.9971], ["Si", 0.4721, 0.7706, 0.9962], ["Si", 0.7734, 0.4803, 0.0019], ["O", 0.3072, 0.425, 0.6634], ["O", 0.1072, 0.838, 0.6725], ["O", 0.2625, 0.2373, 0.8839], ["O", 0.7483, 0.0418, 0.5452], ["Zr", 0.3807, 0.3661, 0.5319], ["O", 0.7523, 0.4959, 0.8644], ["O", 0.7823, 0.7833, 0.4971], ["O", 0.0515, 0.6066, 0.816], ["Zr", 0.2475, 0.2389, 0.8129], ["O", 0.9625, 0.479, 0.5906], ["O", 0.1086, 0.1347, 0.8313], ["O", 0.5459, 0.3838, 0.6757], ["O", 0.7631, 0.9771, 0.9464], ["O", 0.9701, 0.9652, 0.4906], ["Zr", 0.6195, 0.6177, 0.9059], ["Zr", 0.8475, 0.7267, 0.7293], ["O", 0.5542, 0.0629, 0.7544], ["Zr", 0.9523, 0.8438, 0.6332], ["Zr", 0.1025, 0.4822, 0.7635], ["Zr", 0.8768, 0.626, 0.8411], ["Zr", 0.3658, 0.9816, 0.7587], ["O", 0.5068, 0.4702, 0.8812], ["Zr", 0.8611, 0.3914, 0.9096], ["O", 0.4188, 0.6755, 0.6606], ["Zr", 0.8884, 0.3391, 0.5448], ["O", 0.6716, 0.6896, 0.6998], ["O", 0.7571, 0.7456, 0.8867], ["O", 0.9303, 0.807, 0.8424], ["O", 0.2129, 0.0785, 0.7368], ["O", 0.513, 0.9039, 0.5823], ["O", 0.3706, 0.8747, 0.7039], ["O", 0.2494, 0.4922, 0.5556], ["O", 0.5623, 0.6653, 0.8418], ["Zr", 0.6206, 0.7966, 0.6244], ["O", 0.2002, 0.4234, 0.8284], ["Zr", 0.4369, 0.2565, 0.6355], ["O", 0.9789, 0.5444, 0.8971], ["O", 0.2766, 0.9642, 0.6125], ["O", 0.9411, 0.5475, 0.7311], ["Zr", 0.1128, 0.1203, 0.9028], ["O", 0.4479, 0.2983, 0.9669], ["O", 0.6994, 0.4081, 0.7708], ["Zr", 0.2751, 0.8199, 0.6491], ["O", 0.8886, 0.3835, 0.9829], ["O", 0.2174, 0.8902, 0.7845], ["Zr", 0.8645, 0.9028, 0.5384], ["O", 0.1411, 0.5905, 0.6264], ["O", 0.4915, 0.5603, 0.7537], ["O", 0.4687, 0.3378, 0.8006], ["O", 0.5305, 0.1928, 0.8787], ["O", 0.8744, 0.9139, 0.6914], ["O", 0.572, 0.14, 0.6247], ["Zr", 0.5815, 0.4944, 0.8092], ["Zr", 0.3848, 0.4175, 0.7227], ["O", 0.9581, 0.3284, 0.7788], ["Zr", 0.5046, 0.7285, 0.7196], ["O", 0.6192, 0.1426, 0.4643], ["O", 0.7345, 0.1917, 0.8305], ["O", 0.9886, 0.9752, 0.5892], ["Zr", 0.1284, 0.099, 0.5885], ["Zr", 0.7022, 0.1101, 0.8962], ["O", 0.252, 0.4707, 0.9378], ["O", 0.2121, 0.0274, 0.5366], ["O", 0.7694, 0.1888, 0.7173], ["O", 0.5993, 0.9063, 0.6779], ["Zr", 0.3334, 0.8976, 0.5452], ["O", 0.1278, 0.6279, 0.4707], ["O", 0.8108, 0.2791, 0.4886], ["O", 0.9704, 0.2968, 0.8722], ["Zr", 0.1152, 0.8087, 0.8281], ["O", 0.2137, 0.7015, 0.8677], ["Zr", 0.9873, 0.5156, 0.6577], ["O", 0.9905, 0.7448, 0.5688], ["Zr", 0.6438, 0.8222, 0.8169], ["Zr", 0.5615, 0.1704, 0.8085], ["O", 0.4609, 0.4257, 0.5947], ["Zr", 0.9015, 0.8837, 0.9039], ["Zr", 0.1821, 0.224, 0.688], ["O", 0.7356, 0.2696, 0.9211], ["O", 0.3768, 0.8791, 0.9825], ["O", 0.3786, 0.2248, 0.6991], ["O", 0.0003, 0.8015, 0.7578], ["O", 0.7616, 0.6623, 0.7909], ["O", 0.0709, 0.087, 0.6706], ["O", 0.3766, 0.1077, 0.8107], ["O", 0.0467, 0.3654, 0.6941], ["O", 0.737, 0.8775, 0.7617], ["O", 0.7778, 0.8507, 0.6029], ["Zr", 0.0775, 0.5901, 0.5568], ["O", 0.5302, 0.7071, 0.9518], ["O", 0.6244, 0.9832, 0.8471], ["Zr", 0.0562, 0.9675, 0.7284], ["O", 0.2482, 0.2176, 0.6246], ["O", 0.7333, 0.3525, 0.5786], ["O", 0.2261, 0.3226, 0.7517], ["O", 0.2611, 0.2945, 0.491], ["O", 0.6264, 0.6283, 0.4619], ["O", 0.9057, 0.6811, 0.6639], ["Zr", 0.4203, 0.3204, 0.905], ["Zr", 0.5783, 0.0753, 0.5624], ["O", 0.3034, 0.7365, 0.5875], ["O", 0.8094, 0.4345, 0.6672], ["O", 0.4872, 0.8297, 0.7774], ["O", 0.6121, 0.122, 0.9825], ["O", 0.1193, 0.1273, 0.456], ["O", 0.0154, 0.2287, 0.5655], ["O", 0.8834, 0.0626, 0.8787], ["O", 0.0174, 0.2086, 0.9527], ["O", 0.7294, 0.5246, 0.9522], ["O", 0.9623, 0.7972, 0.9571], ["Zr", 0.3289, 0.5532, 0.6153], ["O", 0.1194, 0.626, 0.9807], ["Zr", 0.6572, 0.452, 0.6262], ["Zr", 0.9223, 0.181, 0.8184], ["Zr", 0.1575, 0.5356, 0.8783], ["O", 0.635, 0.6218, 0.6068], ["O", 0.2155, 0.0525, 0.9523], ["O", 0.4873, 0.4508, 0.4904], ["O", 0.9492, 0.0599, 0.7689], ["Zr", 0.8292, 0.3574, 0.7292], ["O", 0.9827, 0.479, 0.5042], ["Zr", 0.7105, 0.0108, 0.7157], ["O", 0.2919, 0.7882, 0.4938], ["O", 0.0833, 0.9342, 0.8864], ["O", 0.2433, 0.552, 0.7349], ["O", 0.4454, 0.2083, 0.5579], ["O", 0.4717, 0.9896, 0.5021]]}, "structure_after_r2scan": {"lattice_angstrom": [[10.88, 0.0, 0.0], [0.0, 10.88, 0.0], [0.0, 0.0, 30.416]], "sites_fractional": [["Si", 0.024, 0.0246, 0.4451], ["Si", 0.2261, 0.236, 0.4464], ["Si", 0.0298, 0.5282, 0.453], ["Si", 0.2371, 0.7351, 0.4516], ["Si", 0.5244, 0.0351, 0.4547], ["Si", 0.7406, 0.2324, 0.4459], ["Si", 0.5358, 0.522, 0.4466], ["Si", 0.7324, 0.7385, 0.4523], ["Si", 0.124, 0.3831, 0.4042], ["Si", 0.3781, 0.129, 0.4063], ["Si", 0.131, 0.8748, 0.4046], ["Si", 0.3781, 0.6248, 0.4064], ["Si", 0.6345, 0.3773, 0.4021], ["Si", 0.8754, 0.1219, 0.401], ["Si", 0.6234, 0.8818, 0.4083], ["Si", 0.8795, 0.6314, 0.4082], ["Si", 0.9993, 0.2543, 0.3583], ["Si", 0.2558, 0.0009, 0.3593], ["Si", 0.002, 0.7522, 0.3595], ["Si", 0.2534, 0.5027, 0.3588], ["Si", 0.5015, 0.2528, 0.3589], ["Si", 0.7481, 0.9969, 0.3583], ["Si", 0.5, 0.7545, 0.3605], ["Si", 0.7587, 0.5045, 0.3588], ["Si", 0.125, 0.125, 0.313], ["Si", 0.375, 0.375, 0.313], ["Si", 0.125, 0.625, 0.313], ["Si", 0.375, 0.875, 0.313], ["Si", 0.625, 0.125, 0.313], ["Si", 0.875, 0.375, 0.313], ["Si", 0.625, 0.625, 0.313], ["Si", 0.875, 0.875, 0.313], ["Si", 0.0, 0.0, 0.2683], ["Si", 0.25, 0.25, 0.2683], ["Si", 0.0, 0.5, 0.2683], ["Si", 0.25, 0.75, 0.2683], ["Si", 0.5, 0.0, 0.2683], ["Si", 0.75, 0.25, 0.2683], ["Si", 0.5, 0.5, 0.2683], ["Si", 0.75, 0.75, 0.2683], ["Si", 0.125, 0.375, 0.2236], ["Si", 0.375, 0.125, 0.2236], ["Si", 0.125, 0.875, 0.2236], ["Si", 0.375, 0.625, 0.2236], ["Si", 0.625, 0.375, 0.2236], ["Si", 0.875, 0.125, 0.2236], ["Si", 0.625, 0.875, 0.2236], ["Si", 0.875, 0.625, 0.2236], ["Si", 0.0, 0.25, 0.1788], ["Si", 0.25, 0.0, 0.1788], ["Si", 0.0, 0.75, 0.1788], ["Si", 0.25, 0.5, 0.1788], ["Si", 0.5, 0.25, 0.1788], ["Si", 0.75, 0.0, 0.1788], ["Si", 0.5, 0.75, 0.1788], ["Si", 0.75, 0.5, 0.1788], ["Si", 0.125, 0.125, 0.1341], ["Si", 0.375, 0.375, 0.1341], ["Si", 0.125, 0.625, 0.1341], ["Si", 0.375, 0.875, 0.1341], ["Si", 0.625, 0.125, 0.1341], ["Si", 0.875, 0.375, 0.1341], ["Si", 0.625, 0.625, 0.1341], ["Si", 0.875, 0.875, 0.1341], ["Si", 0.999, 0.9991, 0.0869], ["Si", 0.2486, 0.2514, 0.0878], ["Si", 0.0014, 0.499, 0.0878], ["Si", 0.2485, 0.7479, 0.0876], ["Si", 0.499, 0.9981, 0.0892], ["Si", 0.7533, 0.2468, 0.0899], ["Si", 0.4962, 0.502, 0.0869], ["Si", 0.7481, 0.751, 0.0878], ["Si", 0.1273, 0.3754, 0.0396], ["Si", 0.3669, 0.1171, 0.0446], ["Si", 0.1231, 0.8718, 0.0417], ["Si", 0.3657, 0.6214, 0.0384], ["Si", 0.6261, 0.3698, 0.0462], ["Si", 0.8695, 0.1211, 0.0406], ["Si", 0.6179, 0.8709, 0.0417], ["Si", 0.8755, 0.6273, 0.0432], ["Si", 0.9806, 0.2663, 0.9982], ["Si", 0.2614, 0.9795, 0.9955], ["Si", 0.0137, 0.7333, 0.996], ["Si", 0.2181, 0.521, 0.989], ["Si", 0.5152, 0.2242, 0.0058], ["Si", 0.7162, 0.0183, 0.9972], ["Si", 0.4671, 0.7729, 0.9965], ["Si", 0.7682, 0.4779, 0.0033], ["O", 0.3528, 0.4815, 0.671], ["O", 0.1316, 0.8501, 0.6709], ["O", 0.256, 0.2218, 0.8845], ["O", 0.7532, 0.0508, 0.5478], ["Zr", 0.3905, 0.3719, 0.5338], ["O", 0.7348, 0.4766, 0.8652], ["O", 0.7811, 0.794, 0.4987], ["O", 0.0313, 0.5929, 0.8176], ["Zr", 0.2394, 0.233, 0.8148], ["O", 0.9725, 0.4789, 0.5871], ["O", 0.0956, 0.1284, 0.83], ["O", 0.5917, 0.3733, 0.6706], ["O", 0.7549, 0.9799, 0.9466], ["O", 0.97, 0.9718, 0.4906], ["Zr", 0.6094, 0.6035, 0.9091], ["Zr", 0.8577, 0.7145, 0.7274], ["O", 0.5887, 0.0759, 0.756], ["Zr", 0.9755, 0.8318, 0.6302], ["Zr", 0.0792, 0.4642, 0.7674], ["Zr", 0.8622, 0.6066, 0.847], ["Zr", 0.3662, 0.9681, 0.7693], ["O", 0.4937, 0.4665, 0.8815], ["Zr", 0.8587, 0.3747, 0.9124], ["O", 0.4538, 0.7177, 0.659], ["Zr", 0.9, 0.3396, 0.5426], ["O", 0.6951, 0.6812, 0.6927], ["O", 0.7562, 0.7134, 0.8912], ["O", 0.9031, 0.7949, 0.8392], ["O", 0.2083, 0.0703, 0.7404], ["O", 0.5276, 0.9046, 0.5839], ["O", 0.3879, 0.8864, 0.7112], ["O", 0.2765, 0.5149, 0.554], ["O", 0.5556, 0.6679, 0.8459], ["Zr", 0.6318, 0.7936, 0.6239], ["O", 0.1837, 0.4115, 0.8321], ["Zr", 0.4532, 0.2711, 0.641], ["O", 0.9674, 0.5364, 0.9007], ["O", 0.3063, 0.9975, 0.6151], ["O", 0.9239, 0.5348, 0.735], ["Zr", 0.0939, 0.1047, 0.9012], ["O", 0.4514, 0.2944, 0.9642], ["O", 0.6703, 0.3666, 0.773], ["Zr", 0.3073, 0.8549, 0.6513], ["O", 0.8826, 0.383, 0.9863], ["O", 0.2326, 0.886, 0.7992], ["Zr", 0.8684, 0.9138, 0.5395], ["O", 0.1609, 0.5807, 0.6233], ["O", 0.4989, 0.5811, 0.754], ["O", 0.444, 0.3682, 0.7983], ["O", 0.5293, 0.1948, 0.8724], ["O", 0.8885, 0.9039, 0.6895], ["O", 0.5725, 0.1361, 0.6297], ["Zr", 0.5773, 0.508, 0.81], ["Zr", 0.365, 0.4459, 0.7341], ["O", 0.9374, 0.3145, 0.7711], ["Zr", 0.5429, 0.759, 0.7207], ["O", 0.6297, 0.1417, 0.4651], ["O", 0.7295, 0.1685, 0.8285], ["O", 0.9995, 0.9776, 0.5902], ["Zr", 0.138, 0.1067, 0.5938], ["Zr", 0.6937, 0.1085, 0.8935], ["O", 0.2483, 0.4705, 0.9379], ["O", 0.2158, 0.0286, 0.5407], ["O", 0.7833, 0.1898, 0.7065], ["O", 0.6239, 0.9058, 0.6809], ["Zr", 0.3434, 0.9067, 0.546], ["O", 0.1328, 0.6335, 0.4719], ["O", 0.821, 0.2876, 0.4859], ["O", 0.9465, 0.3063, 0.8624], ["Zr", 0.0966, 0.7964, 0.8275], ["O", 0.1975, 0.6907, 0.868], ["Zr", 0.0061, 0.5047, 0.6539], ["O", 0.0144, 0.7425, 0.569], ["Zr", 0.6634, 0.8058, 0.8199], ["Zr", 0.566, 0.2102, 0.7983], ["O", 0.4702, 0.4302, 0.5973], ["Zr", 0.8764, 0.8805, 0.9004], ["Zr", 0.1907, 0.2229, 0.6931], ["O", 0.7326, 0.256, 0.9261], ["O", 0.3686, 0.8797, 0.9804], ["O", 0.3814, 0.2589, 0.7039], ["O", 0.0152, 0.8022, 0.758], ["O", 0.744, 0.6323, 0.7937], ["O", 0.079, 0.0939, 0.6682], ["O", 0.3898, 0.1266, 0.8048], ["O", 0.0734, 0.375, 0.6935], ["O", 0.7317, 0.847, 0.7576], ["O", 0.7993, 0.8365, 0.6026], ["Zr", 0.097, 0.5871, 0.5554], ["O", 0.523, 0.7073, 0.9525], ["O", 0.6925, 0.9348, 0.8637], ["Zr", 0.0509, 0.9653, 0.7248], ["O", 0.2533, 0.2401, 0.6294], ["O", 0.7418, 0.351, 0.5749], ["O", 0.2113, 0.3193, 0.7566], ["O", 0.2732, 0.2963, 0.4921], ["O", 0.6313, 0.6297, 0.4624], ["O", 0.9411, 0.6741, 0.6665], ["Zr", 0.4141, 0.3131, 0.9031], ["Zr", 0.5831, 0.0819, 0.5679], ["O", 0.3112, 0.7586, 0.5911], ["O", 0.8286, 0.4368, 0.6613], ["O", 0.5053, 0.8407, 0.7841], ["O", 0.6043, 0.1164, 0.9842], ["O", 0.1194, 0.1354, 0.4571], ["O", 0.0252, 0.2294, 0.566], ["O", 0.8936, 0.0714, 0.8834], ["O", 0.0107, 0.233, 0.9461], ["O", 0.7193, 0.5115, 0.9538], ["O", 0.9485, 0.7996, 0.9542], ["Zr", 0.3541, 0.5769, 0.6155], ["O", 0.1151, 0.6296, 0.9785], ["Zr", 0.6752, 0.4581, 0.6214], ["Zr", 0.9131, 0.1748, 0.8144], ["Zr", 0.145, 0.528, 0.8815], ["O", 0.625, 0.6252, 0.6014], ["O", 0.1934, 0.0405, 0.9528], ["O", 0.4972, 0.4517, 0.4918], ["O", 0.9155, 0.0477, 0.7623], ["Zr", 0.8013, 0.359, 0.7234], ["O", 0.9955, 0.4806, 0.5037], ["Zr", 0.7378, 0.014, 0.7186], ["O", 0.2961, 0.7954, 0.4955], ["O", 0.0658, 0.9198, 0.8813], ["O", 0.2231, 0.5555, 0.7466], ["O", 0.4545, 0.2162, 0.561], ["O", 0.4793, 0.9976, 0.5051]]}, "definitions": "The barrier for holes is the channel's valence edge less the insulator's, and that for electrons is the insulator's conduction edge less the channel's. By our own rule, the glass's valence edge passes over one filled level for every 20 anions, which in oxides usually puts it 0.2 to 0.7 eV under the highest, and with nitrogen can put it further. Its conduction edge passes over up to as many empty levels that are spread over fewer than ten atoms.", "run_times": ["r²SCAN and HSE06 on the channel's crystal in our DFT code (8 atoms): 26 s on 16 vCPUs (Intel Xeon).", "melt, quench and vibrations of the glass with PET-MAD, 6 runs (99 atoms): 888 to 1,535 s each on 4 vCPUs (AMD EPYC, Intel Xeon).", "r²SCAN relaxation of the glass in our DFT code, 6 runs (99 atoms): 70 to 394 s each on 16 vCPUs (AMD EPYC, Intel Xeon).", "levels of the glass in our DFT code, once with HSE06 and twice with dielectric-dependent PBE0, 6 runs (99 atoms): 195 to 486 s each on 16 vCPUs (AMD EPYC, Intel Xeon).", "melt and quench of the insulator on the channel with PET-MAD, 10 runs (215 atoms): 505 to 852 s each on 16 vCPUs (AMD EPYC, Intel Xeon).", "r²SCAN dynamics of the stack in our DFT code, 390 runs (215 atoms): 417 to 3,353 s each on 16 vCPUs (AMD EPYC, Intel Xeon).", "r²SCAN relaxation of the stack in our DFT code, 20 runs (215 atoms): 92 to 447 s each on 16 vCPUs (AMD EPYC, Intel Xeon)."]}